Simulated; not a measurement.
{"material": "amorphous Si₈₇Zr₁₃ oxynitride with 57% N", "nominal_atomic_percent": {"N": 34.7, "O": 26.18, "Si": 34.03, "Zr": 5.09}, "how_its_cells_were_made": "The learned potential PET-MAD-S 1.6 cooled 6 melts of about 98 atoms (starting temperature 3800 to 4100 K) at 83 to 91 K/ps, with its pressure corrected to DFT's, to 45% of their starting temperature, and then to 300 K in a few ps. VASP, in r²SCAN+rVV10 without spin, then relaxed each glass's atoms and volume at 0 K. Springs kept the hot anions from pairing. So fast a quench leaves more disorder than a real glass has, and the composition may really crystallise or unmix.", "cell": "Number 3 of 6. One cell's values scatter about the glass's.", "atoms_in_the_cell": {"N": 34, "O": 25, "Si": 33, "Zr": 5}, "structure": {"method": "A learned potential's quench, last relaxed in r²SCAN+rVV10 by our DFT code.", "cubic_cell_side_angstrom": 10.487, "positions_angstrom": {"N": [[7.29, 1.29, 0.69], [3.39, 3.05, 1.51], [8.77, 4.25, 10.32], [9.05, 4.08, 2.51], [5.26, 9.91, 8.55], [6.23, 3.43, 1.37], [4.25, 7.2, 8.43], [5.15, 2.92, 3.7], [4.57, 0.99, 0.35], [5.93, 0.76, 4.93], [1.56, 3.08, 6.83], [6.54, 7.81, 7.92], [1.5, 4.95, 2.39], [2.81, 9.56, 9.74], [9.69, 0.26, 1.07], [5.31, 5.91, 6.15], [8.01, 2.19, 4.28], [0.03, 3.52, 4.48], [2.69, 5.4, 10.14], [4.71, 8.55, 5.79], [9.54, 7.03, 9.95], [7.01, 2.82, 6.83], [8.11, 9.65, 9.47], [3.18, 1.35, 5.61], [9.06, 8.1, 2.05], [2.06, 9.53, 7.04], [2.02, 0.39, 1.39], [4.02, 5.34, 2.27], [2.08, 9.45, 4.49], [0.15, 4.47, 8.71], [10.18, 8.46, 5.43], [4.31, 3.45, 6.95], [2.62, 5.55, 7.24], [8.36, 5.4, 7.69]], "O": [[7.34, 7.42, 5.01], [0.47, 0.83, 5.69], [4.07, 0.69, 3.07], [3.12, 4.64, 4.78], [8.4, 0.24, 6.04], [8.24, 4.72, 5.24], [7.37, 9.86, 2.6], [9.16, 7.97, 7.61], [7.27, 5.87, 1.54], [0.33, 5.8, 6.25], [1.58, 7.45, 8.5], [0.67, 2.41, 0.01], [3.59, 8.7, 1.77], [5.39, 7.46, 3.53], [0.68, 2.25, 2.46], [2.6, 7.03, 4.08], [6.22, 8.31, 0.27], [0.19, 9.51, 9.13], [1.13, 8.2, 0.99], [9.7, 10.38, 3.67], [9.13, 1.76, 9.23], [5.76, 2.44, 9.11], [3.25, 1.37, 8.38], [9.49, 2.89, 6.7], [5.9, 4.88, 8.55]], "Si": [[2.8, 5.54, 3.45], [10.15, 7.58, 0.93], [2.78, 4.69, 1.1], [5.74, 7.3, 5.17], [2.08, 0.06, 5.71], [0.32, 2.55, 5.83], [7.84, 4.38, 1.27], [4.76, 3.8, 2.33], [9.26, 5.46, 9.16], [5.66, 6.33, 7.88], [8.26, 3.98, 6.76], [8.82, 3.63, 4.13], [5.94, 2.09, 0.17], [4.9, 8.57, 7.5], [9.01, 9.79, 2.35], [7.28, 1.45, 5.68], [3.42, 1.35, 1.58], [0.33, 3.78, 2.81], [2.84, 6.35, 8.8], [6.55, 8.93, 9.27], [9.97, 3.13, 9.64], [8.53, 0.64, 10.28], [3.87, 4.94, 6.2], [3.08, 2.31, 7.06], [9.35, 8.58, 9.02], [9.68, 10.07, 5.26], [2.39, 9.27, 0.88], [5.75, 3.39, 7.84], [1.11, 4.73, 7.28], [4.52, 1.58, 4.52], [1.68, 9.09, 8.6], [0.59, 1.26, 1.19], [4.0, 0.27, 9.36]], "Zr": [[8.91, 6.82, 6.09], [6.73, 1.52, 2.87], [1.56, 7.76, 5.83], [3.81, 8.95, 3.74], [6.85, 7.73, 2.02]]}}, "density": {"method": "The volume that VASP's r²SCAN+rVV10 gave after the learned potential's quench.", "known_error": "It was 4% from the measured density (root mean square) in 45 oxide glasses and dense films.", "g_per_cm3": 3.25}, "thermal_conductivity": {"method": "Calculated by the harmonic theory of Allen and Feldman, in r²SCAN+rVV10 without spin, by our plane-wave PAW DFT code. That relaxed the cell's atoms again at its volume, to 0.003 eV/Å, and found its force constants by perturbation theory, at 500 eV and Γ. They were interpolated to 4×4×4 wavevectors, with the long-ranged forces of the Born charges. A mode's diffusivity sums its couplings to the others by the heat flux, and we gave that sum's delta function a Gaussian's standard deviation of 1.7 meV, which is four spacings of the lower half of the modes. The modes have Bose–Einstein statistics, and the structure is frozen at every temperature. Anharmonicity, the long free paths of sound waves, any electrons' heat and a film's interfaces are left out.", "known_error": "It usually reads low, and it failed its check on films. For about 55 bulk oxide glasses at room temperature, it gave a median 0.8 of the measured value, and 0.65 to 1.1 for eight in ten. About a quarter of those were measured as diffusivities, which we multiplied by our own heat capacities. For 19 oxide and nitride films the median was 0.8 too, but that range was 0.5 to 1.6, and it predicted the changes between one laboratory's films no better than assuming none. In–Zn and In–Ga–Zn oxides read 0.45 to 0.75, and no oxide of Hf or Zr could be checked. Other temperatures are nearly unchecked, and the cold values can be much lower still, as Si₃N₄'s was at 100 K.", "at_300_k_w_per_m_k": 1.03, "along_x_y_and_z_at_300_k_w_per_m_k": [1.04, 0.968, 1.07], "by_temperature_w_per_m_k": {"100 K": 0.415, "150 K": 0.638, "200 K": 0.806, "250 K": 0.932, "300 K": 1.03, "400 K": 1.16, "500 K": 1.24, "600 K": 1.29}}, "dielectric_response": {"method": "Perturbation theory in r²SCAN+rVV10 by our DFT code, on a shifted 2×2×2 mesh, with the ions' part from the harmonic modes at Γ. One soft mode can dominate that part in a cell.", "known_error": "These weren't themselves checked against measurements. In 356 oxide cells both constants were a median 2% above those of a method in VASP, whose static constant erred by about 25% against measured oxides. That one was 1.6 to 1.8 times too high for five of nine films with much La or Zr, and only 0.4 to 0.6 of the four highest measured constants, those of Nb₂O₅, SrTa₂O₆, LaLuO₃ and a bismuth borate.", "electronic_dielectric_constant": 3.74, "static_dielectric_constant": 8.53, "mean_born_charges_e": {"N": -2.35, "O": -2.08, "Si": 3.31, "Zr": 4.54}}, "run_times": ["r²SCAN+rVV10 relaxation, perturbation theory with a field and Allen–Feldman sums in our DFT code (97 atoms): 338 s on 16 vCPUs (AMD EPYC)."]}